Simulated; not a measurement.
{"material": "amorphous Fe₅₆Nb₁₆Si₁₆P₁₂", "nominal_atomic_percent": {"Fe": 56.0, "Nb": 16.0, "P": 12.0, "Si": 16.0}, "how_its_cells_were_made": "The learned potential PET-OMat-S 1.0 cooled 4 melts of about 100 atoms (starting temperature 1700 to 2000 K) at 18 to 22 K/ps, with its pressure corrected to DFT's, to 45% of their starting temperature, and then to 300 K in a few ps. VASP, in r²SCAN at one k-point, with collinear spin from a ferromagnetic start, then relaxed each glass's atoms and volume at 0 K. So fast a quench leaves more disorder than a real glass has, and the composition may really crystallise or unmix.", "cell": "Number 4 of 4. One cell's values scatter about the glass's.", "atoms_in_the_cell": {"Fe": 56, "Nb": 16, "P": 12, "Si": 16}, "structure": {"method": "A learned potential's quench, relaxed in r²SCAN by VASP.", "cubic_cell_side_angstrom": 10.894, "positions_angstrom": {"Fe": [[4.31, 5.28, 2.25], [5.28, 6.72, 0.48], [3.09, 1.8, 4.16], [9.15, 6.57, 2.83], [7.38, 7.84, 1.47], [7.96, 9.35, 9.36], [2.07, 8.61, 5.09], [3.7, 8.52, 7.19], [2.77, 1.31, 6.54], [6.26, 1.43, 7.71], [8.7, 9.84, 5.1], [8.73, 1.74, 1.21], [9.8, 1.23, 5.12], [0.93, 5.0, 6.2], [6.35, 3.65, 9.53], [3.25, 6.65, 9.5], [3.3, 3.82, 5.97], [3.4, 2.97, 1.84], [5.72, 5.83, 9.08], [1.74, 3.18, 7.94], [10.05, 10.57, 2.2], [1.32, 9.87, 0.58], [7.87, 2.82, 5.9], [9.76, 7.42, 8.88], [0.49, 0.92, 7.01], [3.79, 4.23, 8.85], [4.19, 10.82, 8.01], [2.21, 2.99, 10.38], [2.58, 9.04, 9.36], [0.85, 6.5, 4.29], [0.18, 1.12, 0.32], [10.78, 3.63, 10.1], [9.53, 8.57, 0.44], [5.1, 1.65, 5.64], [5.16, 5.74, 4.59], [7.33, 1.44, 10.13], [8.85, 4.12, 2.1], [6.07, 0.53, 1.13], [1.23, 1.11, 2.73], [8.38, 5.05, 8.84], [9.93, 7.12, 5.89], [4.02, 10.33, 10.73], [1.42, 0.04, 4.88], [10.73, 9.56, 6.32], [7.1, 5.27, 0.37], [10.57, 8.62, 4.1], [3.04, 6.33, 5.68], [7.82, 1.96, 3.52], [0.53, 3.27, 1.53], [7.54, 7.05, 7.69], [2.15, 0.7, 9.21], [5.19, 7.55, 2.81], [2.11, 4.28, 3.69], [6.84, 5.8, 2.61], [4.61, 8.2, 4.94], [0.48, 7.62, 1.91]], "Nb": [[10.02, 4.16, 4.44], [6.39, 9.86, 3.66], [1.21, 7.49, 7.58], [10.79, 9.87, 9.05], [7.35, 7.26, 4.89], [3.62, 10.39, 2.68], [5.96, 4.36, 6.76], [1.97, 5.35, 0.44], [3.06, 7.96, 1.09], [8.79, 0.5, 7.67], [6.29, 3.12, 1.54], [9.92, 5.87, 0.17], [4.61, 1.86, 10.18], [6.36, 9.51, 6.78], [5.28, 8.37, 9.34], [10.06, 3.21, 7.26]], "P": [[2.59, 5.46, 7.65], [8.84, 8.83, 7.27], [4.26, 2.43, 7.72], [10.88, 1.62, 9.05], [8.62, 8.83, 3.0], [3.12, 6.87, 3.47], [10.06, 2.03, 2.92], [0.24, 5.35, 2.41], [0.84, 7.7, 10.39], [1.25, 9.61, 2.89], [6.08, 10.69, 9.34], [7.87, 2.82, 8.2]], "Si": [[10.79, 5.33, 8.48], [5.45, 9.13, 1.17], [7.66, 7.15, 10.06], [8.49, 3.5, 10.69], [5.34, 1.39, 3.22], [9.02, 10.83, 10.76], [8.51, 5.23, 6.39], [1.11, 2.63, 5.39], [2.54, 1.02, 0.74], [7.23, 4.33, 4.29], [4.62, 3.59, 3.95], [7.26, 0.69, 5.51], [3.96, 10.38, 5.45], [1.96, 10.04, 7.25], [4.53, 4.44, 0.08], [5.38, 6.95, 6.82]]}}, "density": {"method": "The volume that VASP's r²SCAN gave after the learned potential's quench.", "known_error": "Against 31 measured amorphous metals it was 3% high on average, and its root-mean-square error in a change was 9%.", "g_per_cm3": 6.98}}